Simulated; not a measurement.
{"formula": "MgMnV2O6", "space_group": "Cm", "property": "refractive index and optical absorption", "method": {"name": "r²SCAN+U by independent particles, moved to HSE06's gap, without excitons, local fields, phonons or spin–orbit coupling", "program": "dft", "known_error": "We have no test on magnets, and in our tests on 54 other crystals with direct gaps over 1.2 eV, it missed the refractive index measured below the gap by 3% on average."}, "notes": ["In a magnet one shift for all transitions is crude, and those within an ion's own shell, which colour many such crystals, are missing. Its magnetic order, with its orbitals, has less symmetry than the given structure, and so adds to any difference between polarisations. Domains, or warmth, would average that part out.", "The onsets share the error of HSE06's gap. In our tests on 44 magnetic insulators of 3d metals, HSE06 missed the measured gap, mostly an edge of absorption, by 0.7 eV on average, and was usually too wide.", "The remaining notes are on the crystal's structure and ground state.", "In our tests on oxides, the gap in r²SCAN with a U missed measured ones by 0.5 eV on average, and was about as often too wide as too narrow.", "r²SCAN+U can choose the wrong magnetic order, or give one to a crystal that really has none."], "caution": "The crystal's structure or ground state is in some doubt; see the notes after the results.", "values": {"refractive_index_at_long_wavelengths": 1.88, "electronic_permittivity": 3.53, "refractive_index_at_589_nm": 1.94, "refractive_index_at_589_nm_by_polarisation": {"nearly perpendicular to the ac plane": 1.81, "at 4° from c": 1.9, "nearly perpendicular to the bc plane": 2.09}, "birefringence_at_long_wavelengths": 0.242, "birefringence_at_589_nm": 0.272, "abbe_number": 21, "onset_of_direct_absorption_at_1_per_μm_eV": 3.52, "onset_above_band_gap_eV": 0.01, "onset_of_direct_absorption_at_10_per_μm_eV": 4.28, "direct_absorption_at_589_nm_per_μm": 0, "efficiency_of_an_ideal_solar_cell_0.5_μm_thick_by_direct_absorption_percent": 1.1}, "structure": {"cell": {"a": 10.878, "b": 3.762, "c": 7.448, "beta": 109.48}, "sites": [["Mg", "2a", 0, 0, 0], ["Mn", "2a", 0.3475, 0, 0.6882], ["V", "2a", 0.3521, 0, 0.1777], ["V", "2a", 0.9948, 0, 0.4987], ["O", "2a", 0.155, 0, 0.5675], ["O", "2a", 0.1912, 0, 0.0999], ["O", "2a", 0.4329, 0, 0.4532], ["O", "2a", 0.4302, 0, -0.0127], ["O", "2a", 0.9144, 0, 0.2217], ["O", "2a", 0.9314, 0, 0.7068]], "relaxed_in": "r²SCAN+U (U = 1.7 eV on Mn and 1 eV on V)", "starting_structure": "a calculated one from the Materials Project"}, "ground_state": {"method": "r²SCAN+U", "program": "dft", "energy_above_hull_meV_per_atom": 36, "magnetic_order": "antiferromagnetic"}, "notes_on_the_results": {"notes": ["Every transition is moved up by 1.29 eV, which makes the least direct gap 3.52 eV, as in HSE06. That is also its band gap, to within 0.02 eV.", "The transition across r²SCAN+U's least direct gap is weak: its Kane energy 2|p|²/m is 0.03 eV, as a mean over polarisations. No transition at that point up to 3.0 eV higher has a mean Kane energy of 1 eV.", "The polarisations' onsets lie close together: their spread, from where one reaches 1 per μm to where all do, is 0.01 eV.", "Up to 11 eV, the mean ε₂, smoothed by 0.1 eV, has peaks of 2.1 at 4.8 eV, 2.5 at 5.6 eV, 4.0 at 7.5 eV and 3.6 at 10.0 eV.", "The remaining notes are on the crystal's structure and ground state.", "The crystal's relaxation moved far from the starting structure."]}, "run_times": {"this_property": ["HSE06 single point with band energies (20 atoms, 36 k-points, bands at 8 k-points, spin-polarised): 76 s on 16 vCPUs (AMD EPYC).", "r²SCAN+U single point with independent-particle optics (20 atoms, 150 k-points, 179 bands, k·p interpolation between the k-points, spin-polarised): 2.6 min on 16 vCPUs (AMD EPYC).", "r²SCAN+U single point with independent-particle optics (20 atoms, 150 k-points, 1 k-point for the optics, 59 empty bands, spin-polarised): 76 s on 16 vCPUs (AMD EPYC).", "Together these used 83 vCPU-minutes."]}}